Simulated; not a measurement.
{"title": "Selective deposition: the packing of a layer of OctSH [1-octanethiol] on bare Ru(0001)", "series": [{"series": "Selective deposition: a layer of OctSH [1-octanethiol] on each surface", "what_changes": "the surface"}, {"series": "Selective deposition: a layer of each inhibitor on bare Ru(0001)", "what_changes": "the inhibitor"}], "layer": "a layer of C₈H₁₇S from OctSH, held by S–Ru bonds", "equation": "OctSH → C₈H₁₇S* + ½ H₂", "notation": "A star marks what is bound to the surface.", "method": {"slab": "The slab was cut from the bulk crystal, with 4 atomic layers. The lowest 2 are held at the bulk's places. Its pattern was then repeated in a wider cell. For this record DFT relaxed all but the 50 held atoms of the slab's 100 (Ru₁₀₀), in a periodic cell of 13.49 by 13.49 Å at 120° (1.57 nm²) that is 32.5 Å high.", "dft": "Plane-wave PAW DFT, with a cutoff of 510 eV (around which the plane waves fade out), a 2×2 mesh of k-points shifted from Γ by 0.5 and 0.5 of a step, Gaussian smearing of 0.2 eV and a dipole correction. Each gas is one molecule in a box, at the same cutoff. Structures were converged on r²SCAN+rVV10's own forces, nearly always to 0.04 eV/Å, and to 0.1 unless a doubt says otherwise, by our optimiser, in which a learned potential only chooses the next point. Each energy is then a single point with a search for lower electronic states, magnetic ones included. The values in optB88-vdW, rev-vdW-DF2 and RPBE are such single points on r²SCAN+rVV10's structures, and not those methods' own minima or saddles. RPBE has no dispersion term, so can put a state that dispersion binds, as it does a large adsorbed molecule, far too high.", "form": "Its form is the product of a first reaction on the clean face: scission of its S–H bond. Our rule on r²SCAN+rVV10's rates picked it as the likeliest to last, of the forms that were calculated. The hydrogen that it leaves on the face is taken to go as H₂, with no barrier calculated. The fragment may well go on to lose more, which this layer leaves out.", "search": "Molecules were added one at a time, from 981 starts in all, which the potential PET-MAD (PET-MAD-S 1.6, learned from r²SCAN without spin), with D3(BJ) added, relaxed and ranked. The molecules could change their sites, and evenly spaced starts were tried too. The best were also annealed from 450 K with a second learned potential. At each listed coverage DFT took a few steps from the best few of each search, and relaxed the lowest. A lower packing may exist.", "lower_forms": "In r²SCAN+rVV10, the search for a precursor's reactions on this layer found the layer with a hole 0.45 eV lower. In r²SCAN+rVV10, a start from the packing of an inhibitor with other tails found the cell with 6 molecules 0.16 eV lower, the cell with 7 molecules 0.27 eV lower and the cell with 8 molecules 0.07 eV lower. DFT relaxed each such form, in which molecules or protons have moved, and perhaps some of the face's own atoms and bonds. The energies below are the lowest forms', but the structures, their other properties and the run times are the first search's. RPBE wasn't run on all those forms, so some energies lack it."}, "known_errors": ["This method's transition states missed our check against measurements: r²SCAN+rVV10 put 18 of 19, mostly of small molecules on silicon and metals, lower against the gas than experiments do, and was off by 0.38 eV on average (76% of their mean size, or 3.7 decades in a rate at 250 °C), and rev-vdW-DF2 by 0.30 eV (59%). A second check judged r²SCAN+rVV10's mean errors by pass marks that we fixed beforehand. Its measurements are mostly of small molecules, and its desorptions mostly of weakly bound ones, near 200 K. The 55 free-energy barriers to desorption from metals were 22% off, mostly too high, which passes, but is no better than guessing one value for all (rev-vdW-DF2 was 30% off, mostly too low, and misses). Without Au and Ag r²SCAN+rVV10's error is 32%, which would miss. The 31 on bare oxides and graphite were 18% off, which passes (rev-vdW-DF2 was 29% off, and misses). The 20 prefactors of desorption were 1.5 decades off, mostly too high, which only just passes, but is no better than guessing one value for all. The 16 free-energy barriers to a first reaction on metals were 26% off, mostly too low, which misses (rev-vdW-DF2 was 26% off, mostly too low, and misses). The 14 free-energy barriers to a layer's decomposition on metals were 51% off, mostly too high, which misses, and is no better than guessing one value for all (rev-vdW-DF2 was 50% off, and misses). The worst was four times too high, in a perfect layer that left its fragments no free site, and 3 more layers gave no value. The 10 chances that a precursor reacts at a collision were 4.2 decades off, too high in 8, which misses, and is no better than guessing one value for all (rev-vdW-DF2 was 4.0 decades off, too high in 8, and misses). About half of those references are our estimates from the dose that saturates a face, whereas the calculation is for its best site. The 12 chances that H₂ or CH₄ reacts at a collision with a metal were 1.6 decades off, too high in 12, which passes (rev-vdW-DF2 was 1.0 decades off, too high in 10, and passes). The 43 full layers' densities were 27% off, which misses. On metals the outcome was right for 42 of 43 molecules that react on heating, and 18 of 27 that leave whole, which misses. Another 5 of its slowest cases hadn't ended. No rate was checked for a precursor of Mo, Ru or Hf, on a native oxide, or for any precursor on a layer.", "Of 30 random early layers that were searched again, twice as hard and from another seed, 28 (nine on conductors) were compared in r²SCAN+rVV10, as the other two had since been given another form. The full layer's count changed in 10 (36%), by one molecule in seven and by two in three, so its density is rough. At the same coverage the mean energy of adding moved by 0.05 eV on average (4% of its mean size), either way. The first molecule's moved by over 0.1 eV in five, and by 0.69 eV (32%) at most.", "Every molecule takes one form, that of the first on the clean face, and counts only if it lies about as close to the face as that. Later reactions, such as further bonds to the face or cross-links, are left out, as are the barriers to adding each molecule. The cell holds a whole number of molecules, so the density comes in steps of 0.63 per nm². A real layer has disorder and gaps that so small a cell can't show.", "Energies are electronic ones, extrapolated to no smearing, with no zero-point, thermal or entropy terms and no spin–orbit coupling. They hold for this slab and coverage, and the slab's size wasn't varied for this case.", "These are calculated steps on ideal slabs, and no forecast of whether or where a film grows, even where the methods agree. A rule that we built on such steps called 22 of 50 published cases of selective deposition rightly (44%), where always saying “no selectivity” gets 25."], "coverages": {"about": "An energy of adding is the equation's, for each molecule that was added since the row before, and is negative where that is favourable. Heights are those of each molecule's top atom above the clean face's four highest heavy atoms. The hidden share and the widest opening (a circle's diameter) are of the molecules' van der Waals spheres, seen from straight above. The spacing is the mean distance to the nearest molecule's foot. Charges are Bader's, for each molecule's largest fragment. All but the energies are r²SCAN+rVV10's.", "in_order": [{"molecules": 0, "per_nm2": 0.0, "dipole_e_Å": 0.04, "work_function_eV": 5.14}, {"molecules": 1, "per_nm2": 0.6, "energy_of_adding_eV": {"r²SCAN+rVV10": -3.48, "rev-vdW-DF2": -3.05, "optB88-vdW": -3.08, "RPBE": -0.96}, "bonds_to_the_face": {"S–Ru": {"for_each_molecule": 3.0, "mean_Å": 2.3}}, "heights_Å": [4.8], "spacing_Å": 13.5, "hidden_share": 0.33, "widest_opening_Å": 7.8, "charge_e": -0.32, "dipole_e_Å": 0.92, "work_function_eV": 4.12}, {"molecules": 2, "per_nm2": 1.3, "bonds_to_the_face": {"S–Ru": {"for_each_molecule": 3.0, "mean_Å": 2.3}}, "heights_Å": [4.7, 4.8], "spacing_Å": 7.1, "hidden_share": 0.66, "widest_opening_Å": 3.4, "charge_e": -0.37, "dipole_e_Å": 1.32, "work_function_eV": 3.66}, {"molecules": 3, "per_nm2": 1.9, "bonds_to_the_face": {"S–Ru": {"for_each_molecule": 3.0, "mean_Å": 2.31}}, "heights_Å": [4.7, 4.9, 5.1], "spacing_Å": 4.2, "hidden_share": 0.95, "widest_opening_Å": 0.7, "charge_e": -0.38, "dipole_e_Å": 1.34, "work_function_eV": 3.63}, {"molecules": 4, "per_nm2": 2.5, "bonds_to_the_face": {"S–Ru": {"for_each_molecule": 3.0, "mean_Å": 2.31}}, "heights_Å": [4.7, 5.6, 8.7, 9.2], "spacing_Å": 4.3, "hidden_share": 0.93, "widest_opening_Å": 1.8, "charge_e": -0.36, "dipole_e_Å": 1.59, "work_function_eV": 3.33}, {"molecules": 5, "per_nm2": 3.2, "bonds_to_the_face": {"S–Ru": {"for_each_molecule": 3.0, "mean_Å": 2.36}}, "heights_Å": [7.6, 8.3, 8.3, 8.7, 9.0], "spacing_Å": 4.5, "hidden_share": 0.99, "widest_opening_Å": 0.3, "charge_e": -0.34, "dipole_e_Å": 1.66, "work_function_eV": 3.25}, {"molecules": 6, "per_nm2": 3.8, "bonds_to_the_face": {"S–Ru": {"for_each_molecule": 3.0, "mean_Å": 2.32}}, "heights_Å": [9.5, 9.7, 9.7, 9.7, 9.9, 10.3], "spacing_Å": 4.2, "hidden_share": 1.0, "widest_opening_Å": 0.2, "charge_e": -0.35, "dipole_e_Å": 1.92, "work_function_eV": 2.93}, {"molecules": 7, "per_nm2": 4.4, "bonds_to_the_face": {"S–Ru": {"for_each_molecule": 2.9, "mean_Å": 2.33}}, "heights_Å": [10.5, 10.8, 10.9, 11.0, 11.1, 11.2, 11.4], "spacing_Å": 4.2, "hidden_share": 1.0, "widest_opening_Å": 0.0, "charge_e": -0.35, "dipole_e_Å": 1.98, "work_function_eV": 2.86}, {"molecules": 8, "per_nm2": 5.1, "bonds_to_the_face": {"S–Ru": {"for_each_molecule": 3.0, "mean_Å": 2.36}}, "heights_Å": [11.2, 11.4, 11.6, 12.0, 12.3, 12.4, 12.4, 12.5], "spacing_Å": 4.0, "hidden_share": 1.0, "widest_opening_Å": 0.0, "charge_e": -0.35, "dipole_e_Å": 2.07, "work_function_eV": 2.75}, {"molecules": 9, "per_nm2": 5.7, "is": "the full layer", "bonds_to_the_face": {"S–Ru": {"for_each_molecule": 3.0, "mean_Å": 2.38}}, "heights_Å": [13.0, 13.1, 13.1, 13.1, 13.1, 13.1, 13.1, 13.1, 13.1], "spacing_Å": 3.7, "hidden_share": 0.99, "widest_opening_Å": 0.4, "charge_e": -0.35, "dipole_e_Å": 2.11, "work_function_eV": 2.7}, {"molecules": 10, "per_nm2": 6.3, "is": "one more than the full layer", "bonds_to_the_face": {"S–Ru": {"for_each_molecule": 3.0, "mean_Å": 2.33}}, "heights_Å": [12.6, 12.6, 12.6, 12.6, 12.6, 12.7, 12.7, 12.7, 12.7, 12.7], "spacing_Å": 3.5, "hidden_share": 1.0, "widest_opening_Å": 0.0, "charge_e": -0.34, "dipole_e_Å": 2.44, "work_function_eV": 2.31}]}, "full_layer": {"criterion": "By our own criterion the layer is full once further molecules would each gain over 2.0 eV less than the first, on average. That is, roughly and within bounds of our own, how much more weakly a molecule could bind and still be taken up and stay at 200 °C.", "molecules": 9, "per_nm2": 5.7, "count_by_each_method_among_the_listed_coverages": {"r²SCAN+rVV10": 9, "rev-vdW-DF2": 9, "optB88-vdW": 9, "RPBE": 9}}, "values": [{"quantity": "the energy of adding the first molecule", "eV": {"r²SCAN+rVV10": -3.48, "rev-vdW-DF2": -3.05, "optB88-vdW": -3.08, "RPBE": -0.96}, "agreement": "The slab's 3 methods with dispersion agree on the sign, and span 0.43 eV, or 12% of r²SCAN+rVV10's value. RPBE, without dispersion, has the same sign as r²SCAN+rVV10."}, {"quantity": "the mean energy of adding a molecule, up to the full layer", "eV": {"r²SCAN+rVV10": -2.77, "rev-vdW-DF2": -2.54, "optB88-vdW": -2.73, "RPBE": -0.64}, "agreement": "The slab's 3 methods with dispersion agree on the sign, and span 0.23 eV, or 8% of r²SCAN+rVV10's value. RPBE, without dispersion, has the same sign as r²SCAN+rVV10."}], "notes": ["On a 3×3 mesh of k-points, r²SCAN+rVV10 moves the first molecule's energy by +0.03 eV (1%).", "On a 3×3 mesh of k-points, r²SCAN+rVV10 moves the full layer's mean energy by +0.01 eV (0%)."], "structure": {"about": "The full layer as r²SCAN+rVV10 relaxed it, in Å, without the hydrogens on carbon. The vacuum lies along +z.", "cell_in_the_plane": [[13.49, 0.0], [-6.74, 11.68]], "molecules": ["C 5.60 5.37 24.47; C 4.72 5.38 23.23; C 5.52 5.37 21.93; C 4.64 5.39 20.69; C 5.44 5.33 19.39; C 4.57 5.35 18.14; C 5.37 5.17 16.86; C 4.49 5.20 15.62; S 5.44 4.66 14.12", "C 3.80 9.17 24.55; C 2.99 9.11 23.26; C 3.85 9.19 22.01; C 3.04 9.13 20.72; C 3.90 9.19 19.46; C 3.07 9.09 18.19; C 3.91 9.08 16.91; C 3.03 8.85 15.70; S 3.96 8.66 14.10", "C 6.10 -2.30 24.56; C 5.28 -2.35 23.28; C 6.13 -2.28 22.02; C 5.31 -2.32 20.74; C 6.17 -2.28 19.48; C 5.36 -2.28 18.19; C 6.24 -2.30 16.95; C 5.44 -2.23 15.67; S 6.55 -2.15 14.18", "C 8.31 9.48 24.55; C 7.57 9.11 23.28; C 8.32 9.49 22.01; C 7.55 9.17 20.74; C 8.30 9.54 19.46; C 7.51 9.23 18.20; C 8.23 9.64 16.92; C 7.44 9.31 15.66; S 7.97 10.41 14.28", "C 14.45 5.48 24.51; C 13.58 5.56 23.26; C 14.37 5.49 21.96; C 13.49 5.59 20.73; C 14.25 5.54 19.41; C 13.30 5.65 18.22; C 13.98 5.68 16.85; C 12.91 5.78 15.78; S 13.48 5.99 14.03", "C 9.69 5.62 24.43; C 9.51 4.85 23.13; C 9.59 5.74 21.90; C 9.41 4.99 20.58; C 9.47 5.91 19.38; C 9.32 5.22 18.03; C 9.37 6.23 16.88; C 9.28 5.60 15.51; S 9.42 6.91 14.16", "C 12.69 1.87 24.48; C 12.45 1.07 23.21; C 12.53 1.91 21.94; C 12.30 1.11 20.67; C 12.33 1.95 19.41; C 12.11 1.16 18.13; C 12.11 2.04 16.89; C 11.95 1.25 15.61; S 12.10 2.36 14.13", "C 3.92 1.58 24.46; C 3.03 1.71 23.23; C 3.79 1.59 21.92; C 2.89 1.74 20.71; C 3.60 1.60 19.36; C 2.63 1.78 18.20; C 3.24 1.62 16.81; C 2.15 1.79 15.77; S 2.74 1.67 14.03", "C 8.55 1.30 24.49; C 7.68 1.44 23.25; C 8.46 1.30 21.96; C 7.59 1.45 20.72; C 8.35 1.34 19.41; C 7.44 1.48 18.19; C 8.18 1.44 16.86; C 7.21 1.47 15.70; S 8.03 1.58 14.05"], "atoms_of_the_face_that_they_are_bonded_to": "Ru 12.13 0.81 12.31; Ru 9.45 0.76 12.32; Ru 6.75 0.80 12.29; Ru 4.09 0.76 12.31; Ru 1.39 0.80 12.32; Ru 10.80 3.12 12.31; Ru 8.12 3.13 12.32; Ru 5.38 3.13 12.29; Ru 2.70 3.15 12.29; Ru 0.00 3.08 12.29; Ru 9.45 5.46 12.28; Ru 6.73 5.47 12.32; Ru 4.08 5.42 12.30; Ru 1.40 5.44 12.32; Ru -1.35 5.44 12.29; Ru 8.10 7.74 12.32; Ru 5.41 7.80 12.33; Ru 2.75 7.79 12.32; Ru -0.02 7.82 12.60; Ru -2.71 7.75 12.33; Ru 6.77 10.14 12.31; Ru 4.06 10.15 12.33; Ru 1.35 10.14 12.30; Ru -1.34 10.14 12.30; Ru -4.07 10.10 12.35"}, "run_times": ["search for a layer's packing with the learned potential PET-MAD and D3(BJ), 10 runs (126 to 360 atoms): 400 to 2,156 s each on 32 vCPUs (AMD EPYC).", "r²SCAN+rVV10 relaxation, with the learned potential PET-MAD choosing the steps, 4 runs (100 to 282 atoms): 87 to 276 s each on 16 vCPUs (AMD EPYC).", "r²SCAN+rVV10 single point, with a search for lower electronic states, 8 runs (100 to 282 atoms): 1,571 to 8,299 s each on 16 vCPUs (AMD EPYC, Intel Xeon).", "anneals by molecular dynamics, and relaxations with a learned potential, and not DFT, 10 runs (126 to 360 atoms): 59 to 153 s each on one shared H100.", "r²SCAN+rVV10 start of a relaxation, with the learned potential PET-MAD choosing the steps, 35 runs (126 to 282 atoms): 247 to 3,199 s each on 16 vCPUs (AMD EPYC, Intel Xeon).", "a run of the DFT code that needed more memory, 2 runs (256 to 282 atoms): 736 to 1,317 s each on 16 vCPUs (AMD EPYC).", "r²SCAN+rVV10 single point, with a search for lower electronic states, 8 runs (100 to 360 atoms): 1,088 to 3,024 s each on 32 vCPUs (AMD EPYC, Intel Xeon).", "r²SCAN+rVV10 start of a relaxation, with the learned potential PET-MAD choosing the steps, 15 runs (308 to 360 atoms): 158 to 1,099 s each on 32 vCPUs (AMD EPYC, Intel Xeon).", "r²SCAN+rVV10 relaxation of a molecule in the DFT code, with the learned potential PET-MAD choosing the steps, 2 runs (2 to 27 atoms): 13 to 75 s each on 8 vCPUs (AMD EPYC, Intel Xeon).", "r²SCAN+rVV10 single point of a molecule in the DFT code, with a search for lower electronic states, 2 runs (2 to 27 atoms): 14 to 110 s each on 8 vCPUs (AMD EPYC, Intel Xeon).", "search for a layer's weakest molecule with the learned potential PET-MAD and D3(BJ) (334 atoms): 193 s on 16 vCPUs (AMD EPYC).", "r²SCAN+rVV10 relaxation, with the learned potential PET-MAD choosing the steps (308 atoms): 203 s on 32 vCPUs (AMD EPYC).", "rev-vdW-DF2 single point, with a search for lower electronic states, 8 runs (100 to 282 atoms): 621 to 3,053 s each on 16 vCPUs (AMD EPYC, Intel Xeon).", "optB88-vdW single point, with a search for lower electronic states, 7 runs (100 to 256 atoms): 946 to 2,414 s each on 16 vCPUs (AMD EPYC, Intel Xeon).", "RPBE single point, with a search for lower electronic states, 8 runs (100 to 282 atoms): 694 to 3,221 s each on 16 vCPUs (AMD EPYC, Intel Xeon).", "optB88-vdW single point, with a search for lower electronic states, 5 runs (282 to 360 atoms): 579 to 1,600 s each on 32 vCPUs (AMD EPYC, Intel Xeon).", "rev-vdW-DF2 single point, with a search for lower electronic states, 4 runs (308 to 360 atoms): 520 to 1,025 s each on 32 vCPUs (AMD EPYC, Intel Xeon).", "RPBE single point, with a search for lower electronic states, 4 runs (308 to 360 atoms): 605 to 1,603 s each on 32 vCPUs (AMD EPYC, Intel Xeon).", "rev-vdW-DF2 single point of a molecule in the DFT code, with a search for lower electronic states, 2 runs (2 to 27 atoms): 14 to 62 s each on 8 vCPUs (AMD EPYC).", "optB88-vdW single point of a molecule in the DFT code, with a search for lower electronic states, 2 runs (2 to 27 atoms): 14 to 50 s each on 8 vCPUs (AMD EPYC).", "RPBE single point of a molecule in the DFT code, with a search for lower electronic states, 2 runs (2 to 27 atoms): 7 to 39 s each on 8 vCPUs (AMD EPYC)."]}